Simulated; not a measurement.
{"formula": "Y5Co5Ga", "space_group": "Cmcm", "property": "magnetic moments under pressure", "method": {"name": "r²SCAN, from cells of slightly less and more volume with the shape and atoms relaxed, at 0 K", "program": "dft", "known_error": "In our tests of r²SCAN on three strongly magnetic metals, the net moment's fall with pressure was within 12% of the measured one in two of them, but three times too small in YFe₂, and in 29 crystals whose d ln m/d ln V was 1 or more, another meta-GGA found no magnetic order in half, and typically differed by a factor of two in the rest."}, "notes": ["The remaining notes are on the crystal's structure and ground state.", "r²SCAN puts the magnetic metals Cr, Fe and Co too low in energy beside many of their compounds, so one that has been made can seem unstable, most of all where that element is among its competing phases.", "r²SCAN can give a metal moments that are too large, or that the real one lacks, and can choose the wrong order."], "structure": {"cell": {"a": 4.232, "b": 10.272, "c": 20.062}, "sites": [["Y", "4c", 0, 0.269, 0.25], ["Y", "8f", 0, -0.0168, 0.1547], ["Y", "8f", 0, 0.2734, 0.0662], ["Co", "4c", 0, 0.5744, 0.25], ["Co", "8f", 0, 0.3234, 0.6519], ["Co", "8f", 0, 0.4348, 0.5536], ["Ga", "4a", 0, 0, 0]], "relaxed_in": "r²SCAN", "starting_structure": "a measured one from the Crystallography Open Database"}, "values": {"log_moment_slope_with_log_volume": 1.63, "hydrostatic_bulk_modulus_GPa": 76.5}, "ground_state": {"method": "r²SCAN", "program": "dft", "energy_above_hull_meV_per_atom": 51, "magnetic_order": "antiferromagnetic"}, "notes_on_the_results": {"notes": ["With 2% less and more volume (steps of 0.02 in ln V), and the shape and atoms relaxed, in the same magnetic order, the pressure changes by +1.60 and −1.46 GPa, which is a bulk modulus of 76.5 GPa. Each 1% of volume changes a by 0.18%, b by 0.54% and c by 0.28%.", "The integral of the spin density's size, which is 0.91 μB per atom, changes by −3.33% when squeezed and by +3.17% when stretched, so d ln m/d ln V is 1.63."]}, "run_times": {"this_property": ["r²SCAN relaxation in a fixed cell, 6 runs (44 atoms, 108 k-points, spin-polarised): from 2.4 min (3 steps) to 4.0 min (4 steps) on 16 vCPUs (AMD EPYC), summing to 19 min."]}}